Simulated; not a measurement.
{"material": "amorphous Ga₂Si₂O₇ on monolayer WSe₂", "family": "amorphous insulators on monolayer channels", "design": {"channel": "WSe2", "host": "Ga", "guest": "Si", "share": 0.5, "nitrogen": 0}, "what": "one periodic stack of amorphous Ga₂Si₂O₇ and monolayer WSe₂, with two interfaces", "formula": "Ga26W12H8O95Se24Si26", "method": "A stack is periodic, with one perfect trigonal prismatic sheet of 12 formula units between the two faces of a film of the insulator. The film was melted and quenched alone by the learned potential PET-MAD, with every mass set to 25 u, and four hydrogens on each face, which extra anions balance (two H₂O in an oxide). Restraints kept it within 21 Å, the anions apart, and each hydrogen on an anion near its face. That potential, with D3's dispersion, laid the sheet on the film and set the stack's height. Then r²SCAN+rVV10 relaxed its atoms for up to about eight steps at Γ, and r²SCAN at one other k-point lined up the sheet and the film's middle by the potentials at their atoms. The insulator's edges are medians over 6 cells of the glass alone, which PET-MAD quenched and r²SCAN relaxed. They are from PBE0 with 1/ε∞ of exact exchange, in one snapshot of PET-MAD's zero-point and 300 K vibrations. The sheet is cut from the 2H crystal, as r²SCAN+rVV10 relaxes that. Its edges are the free sheet's in HSE06, each moved as spin–orbit coupling moves r²SCAN's. The code is our DFT code, but for the crystal, the spin–orbit shifts and the glass's ε∞, which are VASP's.", "check_against_measurements": {"summary": "This method failed its check, against 20 barriers for holes by photoemission on MoS₂ and WS₂ of one or more layers. A change of insulator was 1.31 eV off (root mean square), where 0.5 was allowed and predicting no change gives 1.28. The values were 1.0 eV off, and the worst, one each of TiO₂ and ZnO, 2.5 eV. Three changes of channel on silica were 0.95 eV off, against 0.57. Six conduction edges by internal photoemission were from 0.4 eV too low to 1.4 eV too high. These figures are from before hydrogen was tethered to the anions in the melt. The channel's gap, which the barrier for electrons subtracts, is unchecked, as are the density, the permittivity and the bonds.", "properties": {}}, "caveats": ["The barriers rest on the dipoles of the film's faces, which the potential and the assumed amount of hydrogen set, and the standard errors leave that out. The potential feels no long-range field, and nothing keeps a film unpolarised. So a stack's barriers are for the film's middle, between faces whose own can differ by 2 eV. An insulator that is grown on a sheet may meet it quite differently, and its screening of the sheet's gap isn't included.", "A stack has a gap if r²SCAN gives it over 0.3 eV at its one k-point. The others are averaged in, and the mean is unsound if they are the majority.", "By our own rule, a cell is partly crystallised if its cations' strongest Bragg peak is over half a perfect crystal's. Glassy ones have 0.15 to 0.4 of it, and some lie between.", "The hybrid's gaps of these glasses can miss those of real films by about 2 eV either way. Silica's is 9.9 eV against a measured 8.9 (Afanas'ev and Stesmans, 2000).", "The quick quench leaves defects in some films, such as molecules of water, or silicon with under four anions."], "against_photoemission": "This very pair wasn't compared. In the check's SiO₂ on multilayer WSe₂, the insulator's conduction edge over the channel's valence edge is 0.41 eV below one group's measured value. This design may miss by another amount.", "this_stack": {"electron_barrier_ev": -0.214, "hole_barrier_ev": 5.288, "r2scan_gap_at_one_k_point_ev": 1.398}, "mean_of_all_stacks": {"electron_barrier_ev": 0.275, "hole_barrier_ev": 4.8, "percent_with_a_gap": 100.0}, "partly_crystallised": false, "strongest_bragg_peak_of_the_cations": 0.236, "closest_pair_across_without_hydrogen": {"atoms": "Se–O", "angstrom": 3.04}, "hydrogens_on_no_anion": 0, "oxygens_with_two_or_more_hydrogens": 0, "silicons_with_under_four_anions": 0, "quench_ps": 14.4, "structure_from_learned_potential": {"lattice_angstrom": [[11.424, 0.0, 0.0], [-5.712, 9.894, 0.0], [0.0, 0.0, 27.793]], "sites_fractional": [["W", 0.1673, 0.6412, 0.0595], ["Se", 0.8351, 0.3071, 0.0003], ["Se", 0.8349, 0.3085, 0.1193], ["W", 0.3344, 0.9758, 0.0598], ["Se", 0.0006, 0.6417, 0.9996], ["Se", 0.9985, 0.6391, 0.1182], ["W", 0.168, 0.1423, 0.0603], ["Se", 0.8334, 0.8083, 0.0005], ["Se", 0.8341, 0.8068, 0.1203], ["W", 0.3342, 0.4749, 0.06], ["Se", 0.0009, 0.1397, 0.0013], ["Se", 0.0014, 0.1419, 0.1206], ["W", 0.5008, 0.8078, 0.0605], ["Se", 0.1675, 0.4742, 0.9999], ["Se", 0.1675, 0.4755, 0.1197], ["W", 0.5003, 0.3086, 0.06], ["Se", 0.1673, 0.9753, 0.9999], ["Se", 0.167, 0.9748, 0.1193], ["W", 0.6667, 0.6414, 0.0601], ["Se", 0.3338, 0.3081, 0.0001], ["Se", 0.3345, 0.3091, 0.1202], ["W", 0.8341, 0.974, 0.061], ["Se", 0.5008, 0.6422, 0.0], ["Se", 0.5004, 0.6412, 0.1202], ["W", 0.6679, 0.1414, 0.0601], ["Se", 0.335, 0.8088, 0.0002], ["Se", 0.3329, 0.8081, 0.1195], ["W", 0.833, 0.4737, 0.0592], ["Se", 0.5019, 0.142, 0.0002], ["Se", 0.5012, 0.1423, 0.1198], ["W", 1.0, 0.8079, 0.0597], ["Se", 0.6666, 0.475, 0.9998], ["Se", 0.6676, 0.4749, 0.1196], ["W", 0.0017, 0.3076, 0.0601], ["Se", 0.6679, 0.9739, 0.0012], ["Se", 0.6671, 0.9749, 0.1205], ["Si", 0.4634, 0.1539, 0.7451], ["O", 0.1107, 0.092, 0.84], ["Si", 0.1979, 0.8939, 0.3478], ["Ga", 0.0573, 0.1454, 0.371], ["O", 0.2138, 0.7733, 0.3691], ["Ga", 0.7381, 0.3034, 0.5399], ["O", 0.2241, 0.0948, 0.6565], ["O", 0.5371, 0.3167, 0.7427], ["Si", 0.3594, 0.025, 0.4803], ["Ga", 0.1696, 0.8314, 0.7759], ["O", 0.1295, 0.1614, 0.4288], ["Si", 0.5789, 0.5997, 0.4811], ["O", 0.7014, 0.7851, 0.7206], ["O", 0.509, 0.6414, 0.8485], ["O", 0.4055, 0.9156, 0.4936], ["O", 0.9437, 0.929, 0.5799], ["Ga", 0.7421, 0.8858, 0.4503], ["O", 0.5004, 0.8261, 0.6856], ["O", 0.304, 0.3727, 0.7845], ["Ga", 0.4538, 0.3208, 0.5316], ["O", 0.3341, 0.8532, 0.7681], ["O", 0.1122, 0.8585, 0.8322], ["O", 0.078, 0.6044, 0.2756], ["Ga", 0.9816, 0.6754, 0.6992], ["O", 0.6086, 0.2063, 0.3546], ["O", 0.1746, 0.449, 0.5229], ["O", 0.9998, 0.3742, 0.7816], ["O", 0.791, 0.1795, 0.7327], ["O", 0.0207, 0.3132, 0.4562], ["Ga", 0.0815, 0.0068, 0.4638], ["O", 0.9073, 0.881, 0.438], ["O", 0.5694, 0.8686, 0.7777], ["O", 0.7075, 0.0507, 0.6451], ["O", 0.3986, 0.122, 0.5284], ["O", 0.6545, 0.7618, 0.4993], ["Si", 0.8366, 0.2665, 0.7818], ["Ga", 0.1678, 0.2874, 0.4834], ["Ga", 0.7528, 0.4614, 0.4604], ["O", 0.2045, 0.6217, 0.4419], ["O", 0.861, 0.3904, 0.3149], ["O", 0.6358, 0.4842, 0.2946], ["Ga", 0.086, 0.0186, 0.7017], ["O", 0.468, 0.0922, 0.6928], ["O", 0.1322, 0.6359, 0.5504], ["O", 0.0137, 0.561, 0.663], ["O", 0.8807, 0.4374, 0.5723], ["O", 0.111, 0.7832, 0.2077], ["Si", 0.0345, 0.4707, 0.3065], ["Si", 0.002, 0.0876, 0.5683], ["O", 0.7827, 0.4342, 0.3988], ["Si", 0.0028, 0.8287, 0.5937], ["Si", 0.2251, 0.6447, 0.3856], ["O", 0.0819, 0.8595, 0.7231], ["O", 0.1083, 0.1849, 0.2488], ["O", 0.4802, 0.9113, 0.8533], ["O", 0.731, 0.3445, 0.2199], ["O", 0.8415, 0.7218, 0.3564], ["Si", 0.1151, 0.5259, 0.7683], ["O", 0.3083, 0.0999, 0.7646], ["O", 0.8747, 0.1117, 0.5722], ["O", 0.8359, 0.2301, 0.3893], ["O", 0.3337, 0.3141, 0.4891], ["O", 0.6901, 0.5777, 0.455], ["Si", 0.078, 0.464, 0.6613], ["Ga", 0.7685, 0.4647, 0.2665], ["O", 0.4264, 0.2826, 0.3651], ["Ga", 0.5752, 0.8206, 0.8514], ["Ga", 0.2404, 0.3662, 0.7215], ["O", 0.9418, 0.545, 0.4874], ["O", 0.5228, 0.5364, 0.5348], ["Ga", 0.4603, 0.4125, 0.3218], ["Si", 0.9309, 0.8661, 0.3789], ["Ga", 0.6968, 0.4458, 0.7651], ["O", 0.1912, 0.5131, 0.6187], ["O", 0.7387, 0.9348, 0.8761], ["Si", 0.969, 0.5805, 0.5462], ["O", 0.3853, 0.2503, 0.5959], ["O", 0.9193, 0.9877, 0.3524], ["Ga", 0.7059, 0.668, 0.3126], ["O", 0.8064, 0.0609, 0.4621], ["Si", 0.8539, 0.2119, 0.4472], ["Ga", 0.3784, 0.5549, 0.8033], ["O", 0.2334, 0.5782, 0.8069], ["Si", 0.8004, 0.0997, 0.8761], ["O", 0.804, 0.1534, 0.8226], ["O", 0.6793, 0.5773, 0.8037], ["O", 0.1966, 0.9488, 0.4742], ["Ga", 0.3297, 0.0546, 0.5929], ["O", 0.9414, 0.8766, 0.8912], ["O", 0.6137, 0.9042, 0.565], ["Si", 0.2247, 0.567, 0.5646], ["O", 0.1648, 0.2911, 0.3403], ["O", 0.7049, 0.7843, 0.2704], ["Si", 0.5026, 0.666, 0.3912], ["O", 0.4385, 0.1147, 0.432], ["O", 0.3084, 0.3671, 0.6635], ["O", 0.3847, 0.6877, 0.5602], ["Si", 0.4731, 0.9379, 0.7963], ["O", 0.9861, 0.3036, 0.6578], ["O", 0.9342, 0.7761, 0.6478], ["O", 0.1036, 0.5105, 0.3587], ["Si", 0.2617, 0.2375, 0.6306], ["O", 0.883, 0.646, 0.2584], ["Ga", 0.5751, 0.7119, 0.5654], ["O", 0.1241, 0.8511, 0.2957], ["O", 0.9508, 0.1728, 0.8991], ["Ga", 0.7928, 0.8246, 0.6585], ["Si", 0.7185, 0.0543, 0.5861], ["O", 0.1283, 0.2021, 0.5981], ["Ga", 0.2209, 0.1831, 0.7909], ["O", 0.6347, 0.3708, 0.5148], ["Ga", 0.8694, 0.1417, 0.6844], ["O", 0.8149, 0.6076, 0.7299], ["O", 0.4646, 0.5829, 0.4419], ["O", 0.9082, 0.8825, 0.7954], ["O", 0.3721, 0.6697, 0.3705], ["O", 0.0827, 0.3854, 0.2741], ["Ga", 0.439, 0.8753, 0.5522], ["O", 0.0562, 0.1094, 0.5133], ["O", 0.4494, 0.615, 0.7427], ["O", 0.7832, 0.2797, 0.4773], ["O", 0.1616, 0.9067, 0.5871], ["O", 0.533, 0.0961, 0.7838], ["Ga", 0.5184, 0.9838, 0.6651], ["O", 0.7742, 0.3619, 0.7929], ["O", 0.635, 0.8127, 0.3983], ["Si", 0.1801, 0.3191, 0.283], ["Ga", 0.7882, 0.7302, 0.7667], ["O", 0.9187, 0.0038, 0.6769], ["Si", 0.0182, 0.9251, 0.8397], ["O", 0.3437, 0.0291, 0.3445], ["O", 0.9349, 0.6971, 0.5589], ["O", 0.1207, 0.1759, 0.7351], ["O", 0.7067, 0.1382, 0.9096], ["O", 0.0942, 0.9195, 0.3807], ["Si", 0.0453, 0.722, 0.2601], ["O", 0.3418, 0.4013, 0.2755], ["Ga", 0.075, 0.4913, 0.4758], ["O", 0.539, 0.586, 0.3501], ["O", 0.4171, 0.9565, 0.6073], ["Si", 0.548, 0.7702, 0.7294], ["O", 0.6576, 0.1449, 0.5683], ["O", 0.1673, 0.4885, 0.7143], ["O", 0.6594, 0.7203, 0.6197], ["Si", 0.7666, 0.313, 0.3664], ["Si", 0.4546, 0.1609, 0.3752], ["O", 0.0712, 0.6393, 0.7571], ["H", 0.2015, 0.8585, 0.209], ["H", 0.7532, 0.2771, 0.2295], ["H", 0.165, 0.1486, 0.2398], ["H", 0.7702, 0.8746, 0.2803], ["H", 0.6143, 0.5802, 0.8263], ["H", 0.8624, 0.8883, 0.8923], ["H", 0.0167, 0.1588, 0.8815], ["H", 0.6148, 0.0949, 0.8978]]}, "structure_after_r2scan": {"lattice_angstrom": [[11.424, 0.0, 0.0], [-5.712, 9.894, 0.0], [0.0, 0.0, 27.793]], "sites_fractional": [["W", 0.2131, 0.6287, 0.0609], ["Se", 0.8801, 0.2955, 0.0015], ["Se", 0.8797, 0.2962, 0.1215], ["W", 0.3803, 0.9624, 0.0615], ["Se", 0.046, 0.6289, 0.0008], ["Se", 0.0463, 0.6275, 0.1207], ["W", 0.2139, 0.1299, 0.0618], ["Se", 0.8798, 0.7962, 0.0011], ["Se", 0.8788, 0.795, 0.1213], ["W", 0.3798, 0.4627, 0.0613], ["Se", 0.0476, 0.129, 0.0019], ["Se", 0.0467, 0.1292, 0.1219], ["W", 0.5463, 0.7957, 0.0614], ["Se", 0.2125, 0.4614, 0.001], ["Se", 0.2135, 0.4631, 0.1215], ["W", 0.5463, 0.2961, 0.0617], ["Se", 0.2132, 0.9628, 0.0015], ["Se", 0.2138, 0.9624, 0.121], ["W", 0.7129, 0.6298, 0.0609], ["Se", 0.3797, 0.2956, 0.0014], ["Se", 0.3805, 0.2971, 0.1218], ["W", 0.88, 0.9622, 0.0616], ["Se", 0.546, 0.6295, 0.001], ["Se", 0.5466, 0.6293, 0.1214], ["W", 0.713, 0.1293, 0.0615], ["Se", 0.3803, 0.7963, 0.001], ["Se", 0.3792, 0.7949, 0.1214], ["W", 0.8794, 0.4622, 0.0611], ["Se", 0.546, 0.1294, 0.0018], ["Se", 0.5464, 0.1293, 0.1218], ["W", 0.0457, 0.795, 0.0613], ["Se", 0.7125, 0.4621, 0.001], ["Se", 0.7134, 0.4644, 0.121], ["W", 0.0467, 0.2958, 0.0616], ["Se", 0.7136, 0.9627, 0.0017], ["Se", 0.7129, 0.9622, 0.1216], ["Si", 0.4592, 0.1603, 0.7452], ["O", 0.1032, 0.0948, 0.8382], ["Si", 0.1853, 0.895, 0.3489], ["Ga", 0.0472, 0.1419, 0.3699], ["O", 0.2222, 0.7857, 0.3673], ["Ga", 0.7294, 0.3077, 0.5403], ["O", 0.2187, 0.1, 0.6551], ["O", 0.5329, 0.3231, 0.7436], ["Si", 0.3475, 0.0275, 0.4816], ["Ga", 0.1667, 0.8375, 0.773], ["O", 0.1206, 0.1581, 0.4279], ["Si", 0.5674, 0.603, 0.4817], ["O", 0.693, 0.7877, 0.719], ["O", 0.5046, 0.6456, 0.8464], ["O", 0.3978, 0.9208, 0.4945], ["O", 0.9367, 0.9342, 0.5797], ["Ga", 0.729, 0.8869, 0.45], ["O", 0.4917, 0.8279, 0.6834], ["O", 0.2966, 0.3773, 0.7835], ["Ga", 0.4443, 0.3248, 0.5316], ["O", 0.3311, 0.8597, 0.7643], ["O", 0.1078, 0.8632, 0.8287], ["O", 0.0492, 0.6033, 0.272], ["Ga", 0.9748, 0.6794, 0.6979], ["O", 0.5912, 0.2095, 0.356], ["O", 0.1647, 0.4555, 0.5215], ["O", 0.9958, 0.3807, 0.7798], ["O", 0.7856, 0.1827, 0.7337], ["O", 0.0115, 0.3148, 0.4546], ["Ga", 0.0689, 0.0044, 0.4638], ["O", 0.8933, 0.8803, 0.4399], ["O", 0.5643, 0.8742, 0.7752], ["O", 0.7015, 0.054, 0.6462], ["O", 0.3878, 0.1253, 0.5297], ["O", 0.6413, 0.7653, 0.4999], ["Si", 0.8331, 0.2723, 0.7825], ["Ga", 0.157, 0.2859, 0.4806], ["Ga", 0.7428, 0.4666, 0.4609], ["O", 0.1911, 0.627, 0.4405], ["O", 0.8445, 0.39, 0.316], ["O", 0.613, 0.4693, 0.2954], ["Ga", 0.0799, 0.0221, 0.7009], ["O", 0.4668, 0.1017, 0.6925], ["O", 0.1238, 0.6432, 0.5508], ["O", 0.0063, 0.5647, 0.6617], ["O", 0.8718, 0.4441, 0.572], ["O", 0.047, 0.7835, 0.2093], ["Si", 0.0163, 0.4757, 0.3052], ["Si", 0.9943, 0.0928, 0.5679], ["O", 0.7702, 0.4345, 0.4001], ["Si", 0.9938, 0.8321, 0.5932], ["Si", 0.216, 0.6485, 0.3841], ["O", 0.0825, 0.8649, 0.719], ["O", 0.089, 0.1751, 0.2613], ["O", 0.4693, 0.9096, 0.8512], ["O", 0.7116, 0.3323, 0.221], ["O", 0.8238, 0.715, 0.3606], ["Si", 0.11, 0.5325, 0.7668], ["O", 0.3029, 0.1058, 0.7634], ["O", 0.8665, 0.116, 0.5722], ["O", 0.8186, 0.2294, 0.3899], ["O", 0.323, 0.3169, 0.4894], ["O", 0.6826, 0.5844, 0.457], ["Si", 0.0705, 0.4677, 0.6603], ["Ga", 0.7447, 0.4529, 0.2659], ["O", 0.4091, 0.2873, 0.3686], ["Ga", 0.5679, 0.8237, 0.8516], ["Ga", 0.2327, 0.3715, 0.721], ["O", 0.9329, 0.5476, 0.4869], ["O", 0.5113, 0.5391, 0.5354], ["Ga", 0.4439, 0.4135, 0.3231], ["Si", 0.9179, 0.86, 0.3812], ["Ga", 0.6933, 0.4529, 0.7654], ["O", 0.1821, 0.5148, 0.6173], ["O", 0.7341, 0.9383, 0.8723], ["Si", 0.961, 0.5861, 0.5454], ["O", 0.3791, 0.2583, 0.5958], ["O", 0.9125, 0.9822, 0.3528], ["Ga", 0.701, 0.6595, 0.3114], ["O", 0.7995, 0.063, 0.4617], ["Si", 0.8435, 0.2133, 0.4469], ["Ga", 0.3718, 0.559, 0.8025], ["O", 0.2289, 0.5859, 0.8051], ["Si", 0.796, 0.1027, 0.8771], ["O", 0.8067, 0.165, 0.8243], ["O", 0.6772, 0.5859, 0.8034], ["O", 0.1843, 0.9489, 0.4775], ["Ga", 0.3191, 0.059, 0.5946], ["O", 0.9271, 0.8689, 0.8848], ["O", 0.6048, 0.9108, 0.5655], ["Si", 0.2149, 0.5721, 0.5635], ["O", 0.1363, 0.2997, 0.3443], ["O", 0.6759, 0.771, 0.2739], ["Si", 0.4922, 0.6647, 0.3906], ["O", 0.4227, 0.1159, 0.433], ["O", 0.3011, 0.3724, 0.6633], ["O", 0.3754, 0.6931, 0.5602], ["Si", 0.4674, 0.941, 0.7946], ["O", 0.979, 0.3069, 0.658], ["O", 0.9231, 0.7771, 0.6467], ["O", 0.0878, 0.522, 0.3569], ["Si", 0.2551, 0.2439, 0.6299], ["O", 0.85, 0.6403, 0.2686], ["Ga", 0.5646, 0.7174, 0.565], ["O", 0.1016, 0.8472, 0.299], ["O", 0.9426, 0.1686, 0.9026], ["Ga", 0.7852, 0.8287, 0.6576], ["Si", 0.7112, 0.06, 0.5872], ["O", 0.1206, 0.2069, 0.5978], ["Ga", 0.2149, 0.1884, 0.7901], ["O", 0.6241, 0.3722, 0.5145], ["Ga", 0.8638, 0.145, 0.6854], ["O", 0.8086, 0.6122, 0.7287], ["O", 0.454, 0.5837, 0.4422], ["O", 0.9121, 0.8925, 0.7883], ["O", 0.3574, 0.6593, 0.3698], ["O", 0.0694, 0.3936, 0.2736], ["Ga", 0.4297, 0.881, 0.5533], ["O", 0.047, 0.1125, 0.5127], ["O", 0.4417, 0.6188, 0.7415], ["O", 0.7761, 0.2808, 0.4789], ["O", 0.1529, 0.9079, 0.5878], ["O", 0.527, 0.1005, 0.7838], ["Ga", 0.511, 0.988, 0.6655], ["O", 0.7702, 0.3679, 0.7926], ["O", 0.6192, 0.8146, 0.3991], ["Si", 0.1609, 0.3232, 0.2867], ["Ga", 0.782, 0.7362, 0.7652], ["O", 0.9128, 0.0076, 0.676], ["Si", 0.0125, 0.9286, 0.8358], ["O", 0.324, 0.0373, 0.3451], ["O", 0.9262, 0.7028, 0.5572], ["O", 0.115, 0.1802, 0.7337], ["O", 0.7002, 0.1364, 0.9106], ["O", 0.0797, 0.9075, 0.3856], ["Si", 0.0135, 0.7226, 0.2626], ["O", 0.3218, 0.4065, 0.2796], ["Ga", 0.0648, 0.4927, 0.4739], ["O", 0.5326, 0.5858, 0.3512], ["O", 0.4078, 0.9611, 0.6084], ["Si", 0.54, 0.7737, 0.7278], ["O", 0.6507, 0.1525, 0.571], ["O", 0.1617, 0.4948, 0.7128], ["O", 0.6536, 0.7265, 0.618], ["Si", 0.7505, 0.3132, 0.3668], ["Si", 0.4377, 0.1651, 0.3765], ["O", 0.0655, 0.6449, 0.7553], ["H", 0.1335, 0.8596, 0.2012], ["H", 0.787, 0.3213, 0.2117], ["H", 0.0992, 0.1646, 0.2275], ["H", 0.7575, 0.8558, 0.269], ["H", 0.6123, 0.5889, 0.8262], ["H", 0.8531, 0.8875, 0.8887], ["H", 0.0106, 0.157, 0.8858], ["H", 0.6071, 0.0937, 0.9004]]}, "definitions": "The barrier for holes is the channel's valence edge less the insulator's, and that for electrons is the insulator's conduction edge less the channel's. By our own rule, the glass's valence edge passes over one filled level for every 20 anions, which in oxides usually puts it 0.2 to 0.7 eV under the highest, and with nitrogen can put it further. Its conduction edge passes over up to as many empty levels that are spread over fewer than ten atoms.", "run_times": ["r²SCAN and HSE06 on the channel in our DFT code, 2 runs (3 to 12 atoms): 24 to 45 s each on 16 vCPUs (AMD EPYC, Intel Xeon).", "melt, quench and vibrations of the glass with PET-MAD, 6 runs (121 atoms): 2,472 to 2,570 s each on 4 vCPUs (AMD EPYC).", "r²SCAN relaxation of the glass in our DFT code, 6 runs (121 atoms): 271 to 536 s each on 16 vCPUs (AMD EPYC, Intel Xeon).", "levels of the glass in our DFT code, once with HSE06 and twice with dielectric-dependent PBE0, 6 runs (121 atoms): 306 to 722 s each on 16 vCPUs (AMD EPYC).", "melt and quench of the film with PET-MAD, 16 runs (155 atoms): 1,133 to 2,859 s each on 4 vCPUs (AMD EPYC, Intel Xeon).", "relaxation of the sheet on the film with PET-MAD and D3, 16 runs (191 atoms): 289 to 915 s each on 4 vCPUs (AMD EPYC, Intel Xeon).", "r²SCAN+rVV10 relaxation of the stack in our DFT code, 16 runs (191 atoms): 80 to 355 s each on 16 vCPUs (AMD EPYC, Intel Xeon)."]}